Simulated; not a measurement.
{"formula": "LaAg4", "space_group": "I4/mmm", "property": "relaxed structure and formation energy", "method": {"name": "r²SCAN", "program": "dft", "known_error": "On alloys and other crystals with few anions or none in our tests, it missed measured formation enthalpies by 0.05 eV per atom and volumes by 1.5% on average. Its competing phases and elements may have used any of our builds. Put on one zero, their energies agreed within 0.13 meV per atom in nine of ten, but about one magnetic run in fifty ended in another state."}, "notes": ["A learned potential took the relaxation's first steps, and DFT finished it. No distortion of lower symmetry was looked for, except any that an order of spins or orbitals brings, so the crystal may be unstable against one.", "The hull is built from a list of measured and predicted phases of these elements, in the same method. Most of those were relaxed by a learned potential and then loosely by DFT, which in a few left the potential's cell as it was.", "In our tests the cohesive energies of 22 transition metals missed by 0.4 eV per atom on average, and a compound carries its elements' errors in proportion.", "The states at the Fermi level are averaged over about 0.1 eV.", "The formation energy is relative to double hcp La and fcc Ag."], "structure": {"cell": {"a": 6.637, "c": 4.965}, "sites": [["La", "2a", 0, 0, 0], ["Ag", "8j", 0.1995, 0.5, 0]], "relaxed_in": "r²SCAN", "before_relaxation": {"source": "a calculated one from the Open Quantum Materials Database", "space_group": "I4/m", "cell": {"a": 6.681, "c": 4.93}, "sites": [["La", "2a", 0, 0, 0], ["Ag", "8h", 0.1995, 0.4779, 0]]}}, "values": {"formation_energy_eV_per_atom": -0.187, "energy_above_hull_meV_per_atom": 48, "cohesive_energy_eV_per_atom": 3.27, "band_gap_eV": 0.0, "states_at_fermi_level_per_eV_per_atom": 0.4, "unenhanced_sommerfeld_coefficient_mJ_per_K2_per_mol_of_atoms": 0.94, "density_g_per_cm3": 8.66, "volume_Å3_per_atom": 21.87, "magnetic_order": "none", "dimensions_of_bonding": 3, "is_polar": false, "nearest_neighbours_Å": {"Ag–Ag": 2.65, "La–Ag": 3.18}, "neighbours": {"La": "16 Ag (8 at 3.18 and 8 at 3.57 Å)", "Ag": "7 Ag (1 at 2.65, 2 at 2.82 and 4 at 3.11 Å) and 4 La (2 at 3.18 and 2 at 3.57 Å)"}, "lowest_mixture_of_other_formulas": [{"formula": "La14Ag51", "space_group": "P-6", "share_of_atoms": 0.929, "formation_energy_eV_per_atom": -0.253, "structure_is_from": "the Materials Project"}, {"formula": "Ag", "share_of_atoms": 0.071}], "energy_above_that_mixture_meV_per_atom": 48}, "notes_on_the_results": {"notes": ["The crystal's relaxation began in space group I4/m with 5 atoms in the primitive cell, and ended within 0.03 Å of the higher symmetry of space group I4/mmm.", "Another structure of this formula, one built by analogy with a form of LuAg₄, in space group I4/m, lies 1 meV per atom above the crystal, which counts as a tie, and has nearly the same volume.", "No lower state came from starting with parallel or opposed spins."]}, "run_times": {"relaxation_and_ground_state": ["The learned potential PET-MAD, first guess at the structure, which DFT may not use (5 atoms): 12 s on 4 vCPUs (AMD EPYC).", "r²SCAN single point, 8 runs: from 5 s (5 atoms, 360 k-points, light settings) to 16 s (10 atoms, 160 k-points, spin-polarised, light settings) on 4 vCPUs (AMD EPYC), summing to 74 s.", "r²SCAN single point, 2 runs (10 atoms, spin-polarised, light settings): 9 s (160 k-points) and 12 s (180 k-points) on 16 vCPUs (AMD EPYC).", "r²SCAN relaxation (5 atoms, 320 k-points, 8 steps): 20 s on 4 vCPUs (AMD EPYC).", "r²SCAN relaxation (5 atoms, 864 k-points, 6 steps): 12 s on 16 vCPUs (AMD EPYC).", "r²SCAN single point with band energies (5 atoms, 500 k-points, bands at 282 k-points): 14 s on 4 vCPUs (AMD EPYC).", "Together these used 17 vCPU-minutes."]}}